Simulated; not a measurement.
{"material": "CuGa₂ on InAlAs₂(110)", "family": "metallic compounds on III–V and II–VI semiconductors", "design": {"semiconductor": "InAlAs2", "face": "(110)", "contact": "CuGa2"}, "name": "CuGa₂ on InAlAs₂(110)", "semiconductor": "InAlAs2", "semiconductor_face": "(110)", "contact": "CuGa2", "contact_structure": "relaxed from COD 1524302", "contact_space_group": "P4/mmm", "spin": "none, so any magnetic order is left out", "terminating_element": null, "segregated_element": null, "method": "Periodic cells of alternating semiconductor and contact, each with two interfaces and its own orientation of the contact, which takes the strain. The learned potential PET-MAD chose each cell's endings and arrangement. Our DFT code then relaxed all but the semiconductor's middle in r²SCAN (PAW, 480 eV). A barrier joins r²SCAN's Fermi level to the bulk's HSE06 band edges through the electrostatic potential in that middle, with spin–orbit coupling in the valence edge. It and the interface energy are means of the cell's two interfaces. The interface energy is against the bulk semiconductor and the strained contact, whose strain energy is the learned potential's, at the chemical potentials given, which are in the middle of any range that is left free, and against the pure element for any added atoms. That with no reservoir has each cell at the potentials that favour it least, of those that the two crystals allow with the difference between the two mixed elements held as given. A relaxation has settled once its forces are under 0.12 eV/Å and the next step promises under 0.03 eV, or once they are under 0.35 eV/Å and two steps have gained under 0.03 eV.", "check_against_measurements": {"summary": "This method failed its comparison with measurements on such contacts. Against 47 published barriers of cleanly laid contacts on III–V crystals, nearly all pure metals and two on an antimony-covered face, it was 0.30 eV off (root mean square), and 0.19 eV too low on average. The difference between two contacts on one crystal was 0.22 eV off, which is worse than the 0.17 eV of predicting none, though the difference between two semiconductors under one metal did beat that. These compounds, the ordered alloys and interface energies are unchecked. So these values are this method's, and aren't known to be a real contact's.", "properties": {}}, "notes": ["arsenic's chemical potential is against its layers as r²SCAN relaxed them, which lie much further apart than in grey arsenic", "every interface is clean and at 0 K; the search lets the outer 3 to 4 Å of each crystal mix, which for a reactive metal can take up most or all of the contact, as that may be only 11 Å thick", "the search is short and can miss the lowest arrangement, and the barriers have no image lowering or band bending", "the k-mesh is shifted to leave out the zone's centre, so states at a band's very edge aren't sampled; a negative barrier means that the Fermi level lies in the band, and its size is rough", "VASP supplied the band edges' small steps from the k-mesh to the true extrema, and the spin–orbit shift", "the two mixed elements' chemical potentials differ as the energies of formation of InAs and AlAs do, or as nearly as the contact allows", "InAlAs₂ is an ordered crystal, which stands for the alloy with equal parts"], "caution": "Some of these results are doubtful; see the notes after them.", "electron_barrier_eV": 0.67, "hole_barrier_eV": 0.69, "hse06_band_gap_eV": 1.36, "interface_energy_J_per_m2": 0.64, "interface_energy_with_no_reservoir_J_per_m2": 0.88, "values_are": "means over the cells", "cells_without_a_result": 0, "barrier_standard_error_eV": 0.07, "barrier_standard_error_is": "from the 0.14 eV by which such a contact's cells usually scatter", "chemical_potentials_against_the_elements_eV": {"In": -0.37, "Al": -0.85, "As": -0.37, "Cu": -0.12, "Ga": -0.06}, "cells": [{"contact_face": "(100)", "contact_strains_percent": [2.7, -1.6], "area_angstrom2": 49.0, "formula": "Al12As26Cu12Ga30In14", "electron_barrier_eV": 0.72, "hole_barrier_eV": 0.64, "interface_energy_J_per_m2": 0.62, "k_mesh": [4, 4, 1], "largest_force_eV_per_angstrom": 0.044, "relaxation_settled": true, "thickest_mixed_layer_angstrom": 0.0, "contact_atoms": 42, "contact_atoms_over_3.6_angstrom_from_the_semiconductors": 32, "structure_from_the_learned_potential": {"lattice_angstrom": [[0.0, 5.901, 0.0], [-8.311, 0.0, 0.0], [-1.397, 0.003, 41.057]], "species": ["Ga", "Ga", "Ga", "Ga", "Ga", "Ga", "Cu", "Cu", "Cu", "Ga", "Ga", "Ga", "Ga", "Ga", "Ga", "In", "As", "In", "As", "Al", "Al", "As", "As", "As", "As", "In", "In", "Al", "Al", "As", "As", "As", "As", "In", "In", "Al", "As", "Al", "As", "As", "As", "In", "In", "Al", "As", "Al", "As", "As", "As", "In", "In", "Al", "As", "Al", "As", "As", "As", "In", "In", "Al", "Al", "As", "As", "As", "As", "In", "In", "Ga", "Ga", "Ga", "Ga", "Ga", "Ga", "Cu", "Cu", "Cu", "Ga", "Ga", "Ga", "Ga", "Ga", "Ga", "Cu", "Cu", "Cu", "Ga", "Ga", "Ga", "Ga", "Ga", "Ga", "Cu", "Cu", "Cu"], "cartesian_positions_angstrom": [[-2.063, 5.213, -18.966], [-7.593, 5.246, -18.772], [-4.851, 5.255, -18.754], [-4.872, 1.875, -18.718], [-7.57, 1.866, -18.726], [-2.071, 1.851, -18.649], [-0.63, 3.614, -17.368], [-3.497, 3.616, -17.365], [-6.219, 3.656, -17.275], [-2.068, 5.408, -16.344], [-4.82, 1.927, -15.95], [-7.619, 1.925, -15.956], [-2.065, 1.967, -15.923], [-7.674, 5.284, -15.795], [-4.774, 5.285, -15.785], [-6.226, 2.818, -13.58], [-8.238, 4.541, -13.446], [-2.067, 2.992, -13.502], [-4.206, 4.538, -13.444], [-8.287, 5.911, -11.406], [-4.166, 5.91, -11.405], [-2.07, 1.332, -11.46], [-6.226, 1.338, -11.421], [-0.003, 4.554, -9.342], [-4.138, 4.554, -9.341], [-2.072, 2.938, -9.364], [-6.228, 2.972, -9.357], [-8.308, 5.902, -7.265], [-4.153, 5.902, -7.265], [-6.23, 1.35, -7.284], [-2.074, 1.345, -7.277], [-4.156, 4.554, -5.194], [0.0, 4.554, -5.194], [-6.233, 2.951, -5.194], [-2.078, 2.951, -5.194], [-4.156, 0.0, -3.117], [-6.233, 1.348, -3.117], [0.0, 0.0, -3.117], [-2.078, 1.348, -3.117], [-4.156, 4.554, -1.039], [0.0, 4.554, -1.039], [-6.233, 2.951, -1.039], [-2.078, 2.951, -1.039], [-4.156, 0.0, 1.039], [-6.233, 1.348, 1.039], [0.0, 0.0, 1.039], [-2.078, 1.348, 1.039], [-4.156, 4.554, 3.117], [0.0, 4.554, 3.117], [-6.233, 2.951, 3.117], [-2.078, 2.951, 3.117], [-4.156, 0.0, 5.194], [-6.233, 1.348, 5.194], [0.0, 0.0, 5.194], [-2.078, 1.348, 5.194], [-4.168, 4.548, 7.266], [-8.304, 4.548, 7.266], [-2.081, 2.965, 7.272], [-6.237, 2.934, 7.286], [-4.145, 5.905, 9.329], [-0.023, 5.905, 9.331], [-2.083, 1.332, 9.337], [-6.239, 1.326, 9.382], [-4.099, 4.531, 11.365], [-0.069, 4.532, 11.369], [-6.241, 2.988, 11.42], [-2.084, 2.809, 11.494], [-3.53, 5.282, 13.704], [-0.64, 5.28, 13.713], [-6.229, 1.963, 13.842], [-0.675, 1.924, 13.87], [-3.474, 1.925, 13.87], [-6.244, 5.4, 14.264], [-2.076, 3.654, 15.195], [-4.797, 3.615, 15.286], [-7.668, 3.611, 15.293], [-6.228, 1.85, 16.568], [-0.73, 1.869, 16.646], [-3.426, 1.874, 16.64], [-3.45, 5.256, 16.672], [-0.707, 5.25, 16.689], [-6.235, 5.211, 16.887], [-7.64, 3.459, 18.062], [-2.076, 3.498, 18.094], [-4.822, 3.459, 18.069], [-6.233, 1.776, 19.469], [-0.692, 1.783, 19.488], [-3.46, 1.776, 19.508], [-6.235, 5.147, 19.524], [-0.692, 5.159, 19.489], [-3.459, 5.148, 19.453], [-7.616, 3.497, 20.885], [-2.052, 3.46, 20.916], [-4.87, 3.46, 20.909]]}, "structure_relaxed_in_r2scan": {"lattice_angstrom": [[0.0, 5.901, 0.0], [-8.311, 0.0, 0.0], [-1.348, 0.028, 41.063]], "species": ["Ga", "Ga", "Ga", "Ga", "Ga", "Ga", "Cu", "Cu", "Cu", "Ga", "Ga", "Ga", "Ga", "Ga", "Ga", "In", "As", "In", "As", "Al", "Al", "As", "As", "As", "As", "In", "In", "Al", "Al", "As", "As", "As", "As", "In", "In", "Al", "As", "Al", "As", "As", "As", "In", "In", "Al", "As", "Al", "As", "As", "As", "In", "In", "Al", "As", "Al", "As", "As", "As", "In", "In", "Al", "Al", "As", "As", "As", "As", "In", "In", "Ga", "Ga", "Ga", "Ga", "Ga", "Ga", "Cu", "Cu", "Cu", "Ga", "Ga", "Ga", "Ga", "Ga", "Ga", "Cu", "Cu", "Cu", "Ga", "Ga", "Ga", "Ga", "Ga", "Ga", "Cu", "Cu", "Cu"], "cartesian_positions_angstrom": [[-2.084, 5.173, -18.979], [-7.608, 5.201, -18.769], [-4.87, 5.211, -18.75], [-4.894, 1.863, -18.663], [-7.604, 1.86, -18.706], [-2.085, 1.848, -18.618], [-0.659, 3.616, -17.342], [-3.5, 3.63, -17.342], [-6.241, 3.638, -17.273], [-2.063, 5.442, -16.344], [-4.836, 1.919, -15.932], [-7.639, 1.919, -15.96], [-2.087, 2.001, -15.925], [-7.693, 5.308, -15.8], [-4.781, 5.321, -15.808], [-6.173, 2.806, -13.58], [-8.195, 4.53, -13.452], [-2.028, 2.996, -13.494], [-4.167, 4.554, -13.47], [-8.257, 5.906, -11.416], [-4.146, 5.907, -11.417], [-2.047, 1.331, -11.468], [-6.202, 1.344, -11.414], [0.003, 4.554, -9.345], [-4.122, 4.553, -9.347], [-2.06, 2.932, -9.375], [-6.216, 2.979, -9.361], [-8.302, 5.904, -7.27], [-4.145, 5.904, -7.271], [-6.224, 1.357, -7.286], [-2.068, 1.352, -7.277], [-4.156, 4.554, -5.194], [0.0, 4.554, -5.194], [-6.233, 2.951, -5.194], [-2.078, 2.951, -5.194], [-4.156, 0.0, -3.117], [-6.233, 1.348, -3.117], [0.0, 0.0, -3.117], [-2.078, 1.348, -3.117], [-4.156, 4.554, -1.039], [0.0, 4.554, -1.039], [-6.233, 2.951, -1.039], [-2.078, 2.951, -1.039], [-4.156, 0.0, 1.039], [-6.233, 1.348, 1.039], [0.0, 0.0, 1.039], [-2.078, 1.348, 1.039], [-4.156, 4.554, 3.117], [0.0, 4.554, 3.117], [-6.233, 2.951, 3.117], [-2.078, 2.951, 3.117], [-4.156, 0.0, 5.194], [-6.233, 1.348, 5.194], [0.0, 0.0, 5.194], [-2.078, 1.348, 5.194], [-4.181, 4.549, 7.268], [-8.309, 4.55, 7.266], [-2.089, 2.971, 7.272], [-6.245, 2.929, 7.292], [-4.157, 5.906, 9.337], [-0.047, 5.904, 9.336], [-2.102, 1.344, 9.332], [-6.257, 1.33, 9.386], [-4.136, 4.556, 11.39], [-0.107, 4.53, 11.372], [-6.273, 2.996, 11.413], [-2.13, 2.806, 11.499], [-3.522, 5.326, 13.726], [-0.614, 5.312, 13.718], [-6.213, 2.007, 13.846], [-0.66, 1.923, 13.882], [-3.462, 1.925, 13.853], [-6.243, 5.448, 14.26], [-2.062, 3.645, 15.194], [-4.803, 3.639, 15.261], [-7.643, 3.625, 15.262], [-6.22, 1.864, 16.542], [-0.702, 1.874, 16.631], [-3.413, 1.877, 16.586], [-3.434, 5.225, 16.665], [-0.696, 5.215, 16.685], [-6.221, 5.189, 16.895], [-7.617, 3.428, 18.072], [-2.066, 3.452, 18.093], [-4.812, 3.438, 18.067], [-6.206, 1.775, 19.491], [-0.677, 1.768, 19.493], [-3.458, 1.774, 19.497], [-6.238, 5.124, 19.538], [-0.677, 5.112, 19.488], [-3.427, 5.123, 19.44], [-7.596, 3.459, 20.888], [-2.044, 3.433, 20.91], [-4.847, 3.445, 20.915]]}}, {"contact_face": "(001)", "contact_strains_percent": [4.8, -1.6], "area_angstrom2": 49.0, "formula": "Al11As24Cu12Ga35In10", "electron_barrier_eV": 0.62, "hole_barrier_eV": 0.74, "interface_energy_J_per_m2": 0.65, "k_mesh": [4, 4, 1], "largest_force_eV_per_angstrom": 0.097, "relaxation_settled": true, "thickest_mixed_layer_angstrom": 0.3, "contact_atoms": 47, "contact_atoms_over_3.6_angstrom_from_the_semiconductors": 37, "structure_from_the_learned_potential": {"lattice_angstrom": [[0.0, 5.901, 0.0], [-8.311, 0.0, 0.0], [2.04, -2.154, 39.791]], "species": ["Ga", "Ga", "Ga", "Ga", "Ga", "Ga", "Ga", "Ga", "Ga", "Ga", "As", "As", "Al", "Ga", "As", "As", "In", "In", "Al", "Al", "As", "As", "As", "As", "In", "In", "Al", "As", "Al", "As", "As", "As", "In", "In", "Al", "As", "Al", "As", "As", "As", "In", "In", "Al", "As", "Al", "As", "As", "As", "In", "In", "Al", "Al", "As", "As", "As", "Ga", "As", "Ga", "Ga", "Ga", "Ga", "Ga", "Ga", "Ga", "Ga", "Ga", "Ga", "Ga", "Cu", "Cu", "Cu", "Cu", "Cu", "Cu", "Ga", "Ga", "Ga", "Ga", "Ga", "Ga", "Ga", "Ga", "Ga", "Ga", "Ga", "Ga", "Cu", "Cu", "Cu", "Cu", "Cu", "Cu"], "cartesian_positions_angstrom": [[-7.026, 2.312, -15.652], [-1.418, 2.296, -15.696], [-1.426, 5.293, -15.649], [-4.208, 5.45, -15.589], [-6.953, 5.306, -15.684], [-4.191, 2.484, -15.459], [-0.001, 4.549, -13.579], [-4.167, 4.39, -13.352], [-2.115, 2.942, -13.372], [-6.195, 2.914, -13.368], [-6.238, 1.343, -11.5], [-2.059, 1.348, -11.514], [-8.305, 5.867, -11.406], [-4.147, 5.882, -11.396], [-8.307, 4.547, -9.332], [-4.148, 4.563, -9.314], [-2.08, 2.943, -9.397], [-6.222, 2.948, -9.392], [-8.31, 5.904, -7.263], [-4.154, 5.914, -7.252], [-2.074, 1.357, -7.291], [-6.233, 1.356, -7.29], [-4.156, 4.554, -5.194], [0.0, 4.554, -5.194], [-6.233, 2.951, -5.194], [-2.078, 2.951, -5.194], [-4.156, 0.0, -3.117], [-6.233, 1.348, -3.117], [0.0, 0.0, -3.117], [-2.078, 1.348, -3.117], [-4.156, 4.554, -1.039], [0.0, 4.554, -1.039], [-6.233, 2.951, -1.039], [-2.078, 2.951, -1.039], [-4.156, 0.0, 1.039], [-6.233, 1.348, 1.039], [0.0, 0.0, 1.039], [-2.078, 1.348, 1.039], [-4.156, 4.554, 3.117], [0.0, 4.554, 3.117], [-6.233, 2.951, 3.117], [-2.078, 2.951, 3.117], [-4.156, 0.0, 5.194], [-6.233, 1.348, 5.194], [0.0, 0.0, 5.194], [-2.078, 1.348, 5.194], [-8.304, 4.531, 7.232], [-4.163, 4.555, 7.287], [-6.232, 2.941, 7.264], [-2.083, 2.936, 7.316], [-0.045, 5.831, 9.302], [-4.185, 5.9, 9.36], [-2.083, 1.303, 9.417], [-6.278, 1.396, 9.394], [-0.211, 4.291, 11.28], [-6.281, 3.085, 11.207], [-4.508, 4.753, 11.531], [-1.61, 2.233, 11.632], [-5.121, 0.895, 12.841], [-0.892, 5.95, 13.0], [-3.541, 2.94, 12.986], [-7.556, 1.947, 13.096], [-2.225, 6.034, 15.142], [-4.901, 3.142, 15.176], [-2.136, 3.145, 15.227], [-7.776, 3.198, 15.207], [-7.636, 6.054, 15.178], [-4.907, 6.099, 15.251], [-3.535, 1.678, 16.858], [-0.784, 1.562, 16.821], [-6.314, 1.719, 16.817], [-3.525, 4.609, 16.877], [-0.799, 4.678, 16.858], [-6.299, 4.559, 16.776], [-4.935, 3.15, 18.446], [-2.138, 3.121, 18.426], [-7.728, 3.134, 18.377], [-4.951, 6.095, 18.386], [-2.18, 6.094, 18.463], [-7.669, 6.08, 18.42], [-4.913, 3.125, 20.944], [-2.176, 3.111, 20.928], [-7.688, 3.119, 20.882], [-4.898, 6.075, 20.879], [-2.138, 6.093, 20.944], [-7.737, 6.075, 20.909], [-3.53, 1.624, 22.536], [-0.78, 1.691, 22.529], [-6.315, 1.624, 22.432], [-3.514, 4.643, 22.508], [-0.783, 4.558, 22.487], [-6.312, 4.646, 22.451]]}, "structure_relaxed_in_r2scan": {"lattice_angstrom": [[0.0, 5.901, 0.0], [-8.311, 0.0, 0.0], [2.064, -2.271, 39.696]], "species": ["Ga", "Ga", "Ga", "Ga", "Ga", "Ga", "Ga", "Ga", "Ga", "Ga", "As", "As", "Al", "Ga", "As", "As", "In", "In", "Al", "Al", "As", "As", "As", "As", "In", "In", "Al", "As", "Al", "As", "As", "As", "In", "In", "Al", "As", "Al", "As", "As", "As", "In", "In", "Al", "As", "Al", "As", "As", "As", "In", "In", "Al", "Al", "As", "As", "As", "Ga", "As", "Ga", "Ga", "Ga", "Ga", "Ga", "Ga", "Ga", "Ga", "Ga", "Ga", "Ga", "Cu", "Cu", "Cu", "Cu", "Cu", "Cu", "Ga", "Ga", "Ga", "Ga", "Ga", "Ga", "Ga", "Ga", "Ga", "Ga", "Ga", "Ga", "Cu", "Cu", "Cu", "Cu", "Cu", "Cu"], "cartesian_positions_angstrom": [[-7.023, 2.414, -15.67], [-1.425, 2.384, -15.702], [-1.441, 5.422, -15.672], [-4.21, 5.496, -15.572], [-6.972, 5.443, -15.685], [-4.203, 2.504, -15.539], [-0.008, 4.524, -13.682], [-4.17, 4.373, -13.364], [-2.143, 2.927, -13.363], [-6.16, 2.898, -13.364], [-6.246, 1.315, -11.512], [-2.044, 1.319, -11.527], [-8.3, 5.82, -11.4], [-4.144, 5.844, -11.403], [-8.306, 4.52, -9.322], [-4.146, 4.53, -9.313], [-2.072, 2.917, -9.405], [-6.224, 2.925, -9.397], [-8.309, 5.901, -7.267], [-4.152, 5.9, -7.26], [-2.075, 1.35, -7.288], [-6.23, 1.349, -7.288], [-4.156, 4.554, -5.194], [0.0, 4.554, -5.194], [-6.233, 2.951, -5.194], [-2.078, 2.951, -5.194], [-4.156, 0.0, -3.117], [-6.233, 1.348, -3.117], [0.0, 0.0, -3.117], [-2.078, 1.348, -3.117], [-4.156, 4.554, -1.039], [0.0, 4.554, -1.039], [-6.233, 2.951, -1.039], [-2.078, 2.951, -1.039], [-4.156, 0.0, 1.039], [-6.233, 1.348, 1.039], [0.0, 0.0, 1.039], [-2.078, 1.348, 1.039], [-4.156, 4.554, 3.117], [0.0, 4.554, 3.117], [-6.233, 2.951, 3.117], [-2.078, 2.951, 3.117], [-4.156, 0.0, 5.194], [-6.233, 1.348, 5.194], [0.0, 0.0, 5.194], [-2.078, 1.348, 5.194], [-8.313, 4.528, 7.232], [-4.166, 4.559, 7.281], [-6.233, 2.944, 7.268], [-2.091, 2.939, 7.321], [-0.062, 5.858, 9.292], [-4.191, 5.901, 9.362], [-2.099, 1.333, 9.424], [-6.287, 1.399, 9.391], [-0.226, 4.335, 11.269], [-6.322, 3.062, 11.247], [-4.513, 4.72, 11.519], [-1.568, 2.26, 11.675], [-5.013, 0.852, 12.844], [-0.874, 5.914, 13.038], [-3.558, 2.93, 13.03], [-7.487, 1.898, 13.18], [-2.246, 6.044, 15.162], [-4.896, 3.18, 15.24], [-2.159, 3.143, 15.241], [-7.763, 3.254, 15.218], [-7.672, 6.032, 15.23], [-4.937, 6.084, 15.258], [-3.556, 1.684, 16.851], [-0.787, 1.59, 16.797], [-6.331, 1.692, 16.797], [-3.526, 4.604, 16.885], [-0.828, 4.665, 16.863], [-6.3, 4.595, 16.815], [-4.96, 3.142, 18.424], [-2.137, 3.097, 18.402], [-7.726, 3.128, 18.349], [-4.942, 6.117, 18.37], [-2.205, 6.113, 18.424], [-7.684, 6.089, 18.407], [-4.896, 3.106, 20.901], [-2.162, 3.082, 20.904], [-7.699, 3.097, 20.861], [-4.908, 6.086, 20.878], [-2.137, 6.101, 20.883], [-7.713, 6.077, 20.89], [-3.525, 1.632, 22.475], [-0.77, 1.647, 22.468], [-6.309, 1.643, 22.403], [-3.488, 4.619, 22.434], [-0.811, 4.574, 22.421], [-6.305, 4.608, 22.398]]}}, {"contact_face": "(001)", "contact_strains_percent": [4.4, -1.2], "area_angstrom2": 98.1, "formula": "Al20As47Cu24Ga72In21", "electron_barrier_eV": 0.75, "hole_barrier_eV": 0.61, "interface_energy_J_per_m2": 0.65, "rough_electron_barriers_at_the_semiconductors_upper_and_lower_faces_from_the_field_in_its_middle_eV": [0.7, 0.8], "k_mesh": [4, 2, 1], "largest_force_eV_per_angstrom": 0.06, "relaxation_settled": true, "thickest_mixed_layer_angstrom": 0.6, "contact_atoms": 96, "contact_atoms_over_3.6_angstrom_from_the_semiconductors": 74, "structure_from_the_learned_potential": {"lattice_angstrom": [[8.311, 0.0, 0.0], [0.0, 11.803, 0.0], [2.133, 2.057, 39.521]], "species": ["Ga", "Ga", "Ga", "Ga", "Ga", "Ga", "Ga", "Ga", "Ga", "Ga", "Ga", "Ga", "Ga", "Ga", "Ga", "Ga", "Ga", "Ga", "Ga", "Ga", "Ga", "Ga", "As", "As", "Ga", "Ga", "As", "As", "As", "As", "In", "As", "As", "In", "In", "In", "Al", "Al", "Al", "Al", "As", "As", "As", "As", "As", "As", "As", "As", "In", "In", "In", "In", "Al", "As", "Al", "As", "Al", "As", "Al", "As", "As", "As", "As", "As", "In", "In", "In", "In", "Al", "As", "Al", "As", "Al", "As", "Al", "As", "As", "As", "As", "As", "In", "In", "In", "In", "Al", "As", "Al", "As", "Al", "As", "Al", "As", "As", "As", "As", "As", "In", "In", "In", "In", "Al", "Al", "Al", "Al", "As", "As", "As", "As", "As", "As", "Ga", "Ga", "Ga", "As", "In", "Ga", "Ga", "Ga", "Ga", "Ga", "Ga", "Ga", "Ga", "Ga", "Ga", "Ga", "Ga", "Ga", "Ga", "Ga", "Ga", "Ga", "Ga", "Ga", "Ga", "Ga", "Cu", "Cu", "Cu", "Cu", "Cu", "Cu", "Cu", "Cu", "Cu", "Cu", "Cu", "Cu", "Ga", "Ga", "Ga", "Ga", "Ga", "Ga", "Ga", "Ga", "Ga", "Ga", "Ga", "Ga", "Ga", "Ga", "Ga", "Ga", "Ga", "Ga", "Ga", "Ga", "Ga", "Ga", "Ga", "Ga", "Cu", "Cu", "Cu", "Cu", "Cu", "Cu", "Cu", "Cu", "Cu", "Cu", "Cu", "Cu"], "cartesian_positions_angstrom": [[6.216, 3.246, -15.368], [2.063, 3.259, -15.328], [6.226, 7.066, -15.318], [2.05, 7.06, -15.279], [-0.004, 9.017, -15.283], [2.064, 11.106, -15.26], [6.197, 11.109, -15.199], [8.309, 1.205, -15.236], [4.142, 9.028, -15.181], [4.156, 1.188, -15.212], [4.138, 5.181, -15.186], [-0.019, 5.187, -15.201], [3.522, 2.542, -13.171], [0.699, 2.539, -13.169], [7.092, 10.062, -13.134], [1.275, 10.147, -13.122], [6.291, 6.051, -12.988], [2.053, 6.051, -12.93], [6.317, 3.191, -12.911], [4.18, 9.34, -12.723], [4.153, 4.817, -12.128], [0.047, 4.802, -12.049], [2.142, 8.265, -11.847], [6.193, 8.219, -11.823], [4.203, 11.497, -11.469], [8.254, 11.643, -11.322], [2.101, 1.217, -11.428], [6.196, 1.255, -11.393], [4.162, 4.534, -9.518], [8.306, 4.498, -9.487], [2.093, 2.936, -9.358], [4.159, 10.533, -9.181], [0.009, 10.478, -9.18], [2.107, 8.926, -9.301], [6.215, 2.923, -9.312], [6.216, 8.927, -9.279], [0.004, 5.846, -7.357], [4.152, 5.844, -7.362], [0.008, 11.86, -7.195], [4.154, 11.865, -7.182], [2.079, 7.21, -7.319], [6.234, 7.202, -7.312], [2.08, 1.375, -7.254], [6.237, 1.357, -7.228], [8.311, 10.455, -5.194], [8.311, 4.554, -5.194], [4.156, 10.455, -5.194], [4.156, 4.554, -5.194], [6.233, 8.852, -5.194], [6.233, 2.951, -5.194], [2.078, 8.852, -5.194], [2.078, 2.951, -5.194], [8.311, 0.0, -3.117], [6.233, 7.249, -3.117], [8.311, 5.901, -3.117], [6.233, 1.348, -3.117], [4.156, 0.0, -3.117], [2.078, 7.249, -3.117], [4.156, 5.901, -3.117], [2.078, 1.348, -3.117], [8.311, 10.455, -1.039], [8.311, 4.554, -1.039], [4.156, 10.455, -1.039], [4.156, 4.554, -1.039], [6.233, 8.852, -1.039], [6.233, 2.951, -1.039], [2.078, 8.852, -1.039], [2.078, 2.951, -1.039], [8.311, 0.0, 1.039], [6.233, 7.249, 1.039], [8.311, 5.901, 1.039], [6.233, 1.348, 1.039], [4.156, 0.0, 1.039], [2.078, 7.249, 1.039], [4.156, 5.901, 1.039], [2.078, 1.348, 1.039], [8.311, 10.455, 3.117], [8.311, 4.554, 3.117], [4.156, 10.455, 3.117], [4.156, 4.554, 3.117], [6.233, 8.852, 3.117], [6.233, 2.951, 3.117], [2.078, 8.852, 3.117], [2.078, 2.951, 3.117], [8.311, 0.0, 5.194], [6.233, 7.249, 5.194], [8.311, 5.901, 5.194], [6.233, 1.348, 5.194], [4.156, 0.0, 5.194], [2.078, 7.249, 5.194], [4.156, 5.901, 5.194], [2.078, 1.348, 5.194], [4.137, 10.434, 7.24], [0.019, 4.538, 7.243], [4.143, 4.552, 7.241], [0.007, 10.455, 7.289], [6.235, 2.956, 7.276], [2.096, 2.918, 7.308], [2.061, 8.82, 7.294], [6.225, 8.853, 7.315], [4.18, 11.744, 9.317], [0.094, 11.896, 9.296], [8.245, 5.824, 9.331], [4.104, 5.831, 9.332], [6.254, 1.325, 9.354], [2.167, 1.418, 9.465], [2.007, 7.239, 9.43], [6.172, 7.207, 9.428], [8.153, 4.337, 11.301], [4.224, 4.308, 11.293], [6.21, 2.83, 11.254], [4.301, 10.191, 11.34], [2.003, 8.913, 11.212], [0.348, 10.717, 11.462], [2.039, 2.881, 11.848], [5.985, 7.931, 11.769], [6.772, 9.998, 12.935], [4.798, 5.929, 13.038], [7.484, 6.005, 12.989], [1.46, 0.482, 13.051], [3.604, 8.216, 13.06], [0.935, 7.753, 13.268], [4.086, 11.812, 13.233], [6.247, 1.656, 13.47], [2.07, 3.266, 14.994], [6.261, 3.361, 15.358], [6.359, 11.109, 15.197], [0.033, 1.287, 15.156], [0.02, 9.147, 15.244], [4.206, 9.183, 15.288], [0.034, 5.232, 15.277], [2.156, 7.201, 15.458], [6.258, 7.15, 15.379], [2.132, 11.133, 15.276], [4.192, 1.43, 15.36], [4.162, 5.234, 15.331], [2.088, 5.159, 16.898], [6.221, 5.214, 17.028], [4.19, 7.226, 17.011], [2.143, 9.242, 16.97], [-0.025, 7.192, 17.003], [6.264, 9.193, 16.941], [4.294, 11.144, 16.879], [2.083, 1.339, 16.876], [0.053, 11.131, 16.887], [6.296, 1.195, 16.959], [4.137, 3.311, 16.976], [0.062, 3.178, 16.876], [2.078, 3.238, 18.517], [6.269, 3.196, 18.52], [4.138, 5.241, 18.554], [2.074, 7.205, 18.502], [0.017, 5.172, 18.486], [6.244, 7.221, 18.553], [4.187, 9.223, 18.547], [2.141, 11.202, 18.529], [0.053, 9.197, 18.522], [6.299, 11.105, 18.598], [4.193, 1.288, 18.513], [0.037, 1.262, 18.542], [2.139, 3.245, 21.008], [6.291, 3.206, 21.031], [4.211, 5.193, 21.029], [2.124, 7.179, 20.984], [0.044, 5.19, 20.977], [6.274, 7.19, 21.021], [4.203, 9.19, 21.037], [2.122, 11.14, 21.046], [0.044, 9.205, 21.025], [6.285, 11.138, 21.076], [4.201, 1.271, 21.029], [0.049, 1.301, 21.051], [2.107, 5.223, 22.583], [6.289, 5.203, 22.594], [4.189, 7.194, 22.524], [2.124, 9.134, 22.592], [0.045, 7.194, 22.493], [6.266, 9.151, 22.634], [4.229, 11.141, 22.673], [2.112, 1.3, 22.64], [0.02, 11.168, 22.677], [6.272, 1.262, 22.709], [4.213, 3.257, 22.614], [0.069, 3.276, 22.655]]}, "structure_relaxed_in_r2scan": {"lattice_angstrom": [[8.311, 0.0, 0.0], [0.0, 11.803, 0.0], [2.12, 2.083, 39.533]], "species": ["Ga", "Ga", "Ga", "Ga", "Ga", "Ga", "Ga", "Ga", "Ga", "Ga", "Ga", "Ga", "Ga", "Ga", "Ga", "Ga", "Ga", "Ga", "Ga", "Ga", "Ga", "Ga", "As", "As", "Ga", "Ga", "As", "As", "As", "As", "In", "As", "As", "In", "In", "In", "Al", "Al", "Al", "Al", "As", "As", "As", "As", "As", "As", "As", "As", "In", "In", "In", "In", "Al", "As", "Al", "As", "Al", "As", "Al", "As", "As", "As", "As", "As", "In", "In", "In", "In", "Al", "As", "Al", "As", "Al", "As", "Al", "As", "As", "As", "As", "As", "In", "In", "In", "In", "Al", "As", "Al", "As", "Al", "As", "Al", "As", "As", "As", "As", "As", "In", "In", "In", "In", "Al", "Al", "Al", "Al", "As", "As", "As", "As", "As", "As", "Ga", "Ga", "Ga", "As", "In", "Ga", "Ga", "Ga", "Ga", "Ga", "Ga", "Ga", "Ga", "Ga", "Ga", "Ga", "Ga", "Ga", "Ga", "Ga", "Ga", "Ga", "Ga", "Ga", "Ga", "Ga", "Cu", "Cu", "Cu", "Cu", "Cu", "Cu", "Cu", "Cu", "Cu", "Cu", "Cu", "Cu", "Ga", "Ga", "Ga", "Ga", "Ga", "Ga", "Ga", "Ga", "Ga", "Ga", "Ga", "Ga", "Ga", "Ga", "Ga", "Ga", "Ga", "Ga", "Ga", "Ga", "Ga", "Ga", "Ga", "Ga", "Cu", "Cu", "Cu", "Cu", "Cu", "Cu", "Cu", "Cu", "Cu", "Cu", "Cu", "Cu"], "cartesian_positions_angstrom": [[6.232, 3.2, -15.409], [2.077, 3.23, -15.389], [6.233, 7.029, -15.309], [2.056, 7.041, -15.26], [0.01, 9.011, -15.303], [2.094, 11.097, -15.273], [6.196, 11.084, -15.222], [8.314, 1.149, -15.225], [4.139, 9.02, -15.187], [4.154, 1.18, -15.207], [4.154, 5.158, -15.313], [-0.015, 5.152, -15.309], [3.508, 2.619, -13.209], [0.693, 2.565, -13.212], [7.092, 10.022, -13.154], [1.278, 10.105, -13.146], [6.264, 6.032, -12.986], [2.049, 6.099, -12.93], [6.289, 3.174, -12.935], [4.174, 9.319, -12.708], [4.126, 4.88, -12.07], [0.045, 4.843, -12.042], [2.13, 8.264, -11.799], [6.187, 8.194, -11.805], [4.191, 11.52, -11.496], [8.276, 11.647, -11.354], [2.101, 1.249, -11.435], [6.206, 1.257, -11.381], [4.162, 4.535, -9.49], [8.305, 4.504, -9.48], [2.089, 2.931, -9.355], [4.162, 10.537, -9.193], [0.0, 10.485, -9.19], [2.103, 8.943, -9.267], [6.22, 2.915, -9.308], [6.215, 8.928, -9.271], [0.005, 5.85, -7.356], [4.153, 5.851, -7.352], [0.004, 11.863, -7.2], [4.152, 11.865, -7.19], [2.078, 7.216, -7.308], [6.235, 7.209, -7.306], [2.078, 1.376, -7.252], [6.235, 1.36, -7.223], [8.311, 10.455, -5.194], [8.311, 4.554, -5.194], [4.156, 10.455, -5.194], [4.156, 4.554, -5.194], [6.233, 8.852, -5.194], [6.233, 2.951, -5.194], [2.078, 8.852, -5.194], [2.078, 2.951, -5.194], [8.311, 0.0, -3.117], [6.233, 7.249, -3.117], [8.311, 5.901, -3.117], [6.233, 1.348, -3.117], [4.156, 0.0, -3.117], [2.078, 7.249, -3.117], [4.156, 5.901, -3.117], [2.078, 1.348, -3.117], [8.311, 10.455, -1.039], [8.311, 4.554, -1.039], [4.156, 10.455, -1.039], [4.156, 4.554, -1.039], [6.233, 8.852, -1.039], [6.233, 2.951, -1.039], [2.078, 8.852, -1.039], [2.078, 2.951, -1.039], [8.311, 0.0, 1.039], [6.233, 7.249, 1.039], [8.311, 5.901, 1.039], [6.233, 1.348, 1.039], [4.156, 0.0, 1.039], [2.078, 7.249, 1.039], [4.156, 5.901, 1.039], [2.078, 1.348, 1.039], [8.311, 10.455, 3.117], [8.311, 4.554, 3.117], [4.156, 10.455, 3.117], [4.156, 4.554, 3.117], [6.233, 8.852, 3.117], [6.233, 2.951, 3.117], [2.078, 8.852, 3.117], [2.078, 2.951, 3.117], [8.311, 0.0, 5.194], [6.233, 7.249, 5.194], [8.311, 5.901, 5.194], [6.233, 1.348, 5.194], [4.156, 0.0, 5.194], [2.078, 7.249, 5.194], [4.156, 5.901, 5.194], [2.078, 1.348, 5.194], [4.143, 10.412, 7.225], [0.013, 4.528, 7.23], [4.148, 4.545, 7.235], [0.009, 10.434, 7.272], [6.233, 2.95, 7.276], [2.098, 2.922, 7.3], [2.069, 8.807, 7.301], [6.229, 8.837, 7.322], [4.184, 11.734, 9.292], [0.102, 11.886, 9.266], [8.254, 5.814, 9.32], [4.122, 5.823, 9.334], [6.259, 1.307, 9.332], [2.175, 1.409, 9.431], [2.022, 7.221, 9.427], [6.185, 7.212, 9.446], [8.198, 4.297, 11.265], [4.229, 4.278, 11.275], [6.227, 2.81, 11.238], [4.252, 10.203, 11.335], [1.981, 8.846, 11.268], [0.36, 10.722, 11.441], [2.068, 2.816, 11.824], [6.072, 7.861, 11.835], [6.852, 9.972, 12.957], [4.82, 5.855, 13.039], [7.472, 5.855, 13.005], [1.464, 0.458, 13.059], [3.658, 8.192, 13.091], [0.854, 7.728, 13.293], [4.128, 11.819, 13.259], [6.287, 1.668, 13.491], [2.096, 3.306, 15.016], [6.233, 3.413, 15.335], [6.338, 11.146, 15.174], [0.063, 1.269, 15.16], [0.024, 9.179, 15.267], [4.189, 9.188, 15.323], [-0.011, 5.21, 15.317], [2.124, 7.213, 15.484], [6.239, 7.212, 15.504], [2.128, 11.138, 15.288], [4.183, 1.472, 15.362], [4.141, 5.271, 15.363], [2.049, 5.178, 16.927], [6.208, 5.225, 17.047], [4.158, 7.245, 17.055], [2.125, 9.263, 16.978], [-0.009, 7.186, 17.034], [6.259, 9.26, 16.98], [4.292, 11.184, 16.858], [2.094, 1.333, 16.896], [0.03, 11.141, 16.909], [6.322, 1.209, 16.96], [4.142, 3.344, 16.989], [0.062, 3.147, 16.878], [2.083, 3.233, 18.515], [6.266, 3.199, 18.513], [4.125, 5.252, 18.576], [2.066, 7.23, 18.528], [-0.008, 5.146, 18.504], [6.244, 7.229, 18.564], [4.177, 9.272, 18.53], [2.143, 11.21, 18.54], [0.043, 9.205, 18.524], [6.294, 11.151, 18.618], [4.209, 1.308, 18.519], [0.038, 1.263, 18.576], [2.13, 3.205, 21.009], [6.298, 3.194, 21.032], [4.21, 5.223, 21.039], [2.114, 7.174, 20.993], [0.048, 5.208, 20.991], [6.275, 7.2, 21.016], [4.195, 9.23, 21.011], [2.108, 11.147, 21.05], [0.035, 9.236, 21.024], [6.276, 11.16, 21.084], [4.193, 1.29, 21.04], [0.043, 1.289, 21.076], [2.11, 5.179, 22.561], [6.291, 5.185, 22.563], [4.178, 7.24, 22.505], [2.13, 9.145, 22.578], [0.045, 7.212, 22.483], [6.248, 9.186, 22.621], [4.222, 11.147, 22.679], [2.117, 1.285, 22.644], [0.01, 11.162, 22.698], [6.27, 1.271, 22.71], [4.204, 3.285, 22.601], [0.068, 3.279, 22.634]]}}, {"contact_face": "(001)", "contact_strains_percent": [-1.0, -6.3], "area_angstrom2": 73.6, "formula": "Al15As35Cu20Ga60In15", "electron_barrier_eV": 0.57, "hole_barrier_eV": 0.79, "interface_energy_J_per_m2": 0.63, "k_mesh": [4, 2, 1], "largest_force_eV_per_angstrom": 0.05, "relaxation_settled": true, "thickest_mixed_layer_angstrom": 0.4, "contact_atoms": 80, "contact_atoms_over_3.6_angstrom_from_the_semiconductors": 67, "structure_from_the_learned_potential": {"lattice_angstrom": [[0.0, 5.901, 0.0], [-12.467, 0.0, 0.0], [3.043, -1.516, 40.63]], "species": ["Ga", "Ga", "Ga", "Ga", "Ga", "Ga", "Ga", "Ga", "Ga", "Ga", "Ga", "Ga", "Ga", "Ga", "Ga", "Ga", "Ga", "As", "Ga", "As", "Ga", "As", "Ga", "As", "As", "In", "In", "As", "In", "Al", "Al", "Al", "As", "As", "As", "As", "As", "As", "In", "In", "In", "Al", "As", "Al", "As", "Al", "As", "As", "As", "As", "In", "In", "In", "Al", "As", "Al", "As", "Al", "As", "As", "As", "As", "In", "In", "In", "Al", "As", "Al", "As", "Al", "As", "As", "As", "As", "In", "In", "In", "Al", "Al", "Al", "As", "As", "As", "As", "Ga", "As", "Ga", "Ga", "Ga", "Ga", "Ga", "Ga", "Ga", "Ga", "Ga", "Ga", "Ga", "Ga", "Ga", "Ga", "Ga", "Ga", "Ga", "Ga", "Ga", "Cu", "Cu", "Cu", "Cu", "Cu", "Cu", "Cu", "Cu", "Cu", "Cu", "Ga", "Ga", "Ga", "Ga", "Ga", "Ga", "Ga", "Ga", "Ga", "Ga", "Ga", "Ga", "Ga", "Ga", "Ga", "Ga", "Ga", "Ga", "Ga", "Ga", "Cu", "Cu", "Cu", "Cu", "Cu", "Cu", "Cu", "Cu", "Cu", "Cu"], "cartesian_positions_angstrom": [[-9.634, 4.886, -15.856], [-5.959, 3.557, -15.901], [-12.104, 3.608, -15.795], [-3.408, 4.794, -15.781], [-2.148, 2.366, -15.768], [-4.683, 1.208, -15.738], [-10.882, 1.24, -15.704], [-7.175, 6.034, -15.728], [-0.889, 5.94, -15.569], [-8.409, 2.47, -15.527], [-9.03, 4.31, -13.509], [-6.511, 4.812, -13.584], [-10.771, 2.574, -13.54], [-5.103, 2.446, -13.549], [-0.434, 4.399, -13.44], [-3.862, 4.721, -13.334], [-2.34, 2.689, -13.334], [-6.186, 1.356, -11.586], [-8.324, 5.81, -11.52], [-10.458, 1.265, -11.512], [-0.026, 5.763, -11.42], [-2.03, 1.347, -11.353], [-4.102, 5.93, -11.23], [-8.31, 4.55, -9.389], [-12.439, 4.542, -9.294], [-10.388, 2.919, -9.426], [-6.248, 2.936, -9.44], [-4.165, 4.519, -9.26], [-2.051, 2.978, -9.304], [-8.31, 5.895, -7.28], [-12.447, 5.918, -7.248], [-4.173, 5.921, -7.237], [-6.249, 1.364, -7.316], [-10.37, 1.362, -7.3], [-2.075, 1.334, -7.264], [-8.311, 4.554, -5.194], [-4.156, 4.554, -5.194], [0.0, 4.554, -5.194], [-10.389, 2.951, -5.194], [-6.233, 2.951, -5.194], [-2.078, 2.951, -5.194], [-8.311, 0.0, -3.117], [-10.389, 1.348, -3.117], [-4.156, 0.0, -3.117], [-6.233, 1.348, -3.117], [0.0, 0.0, -3.117], [-2.078, 1.348, -3.117], [-8.311, 4.554, -1.039], [-4.156, 4.554, -1.039], [0.0, 4.554, -1.039], [-10.389, 2.951, -1.039], [-6.233, 2.951, -1.039], [-2.078, 2.951, -1.039], [-8.311, 0.0, 1.039], [-10.389, 1.348, 1.039], [-4.156, 0.0, 1.039], [-6.233, 1.348, 1.039], [0.0, 0.0, 1.039], [-2.078, 1.348, 1.039], [-8.311, 4.554, 3.117], [-4.156, 4.554, 3.117], [0.0, 4.554, 3.117], [-10.389, 2.951, 3.117], [-6.233, 2.951, 3.117], [-2.078, 2.951, 3.117], [-8.311, 0.0, 5.194], [-10.389, 1.348, 5.194], [-4.156, 0.0, 5.194], [-6.233, 1.348, 5.194], [0.0, 0.0, 5.194], [-2.078, 1.348, 5.194], [-0.018, 4.536, 7.242], [-8.286, 4.559, 7.267], [-4.165, 4.553, 7.276], [-10.38, 2.969, 7.262], [-2.099, 2.92, 7.308], [-6.227, 2.916, 7.308], [-0.012, 5.9, 9.285], [-8.332, 5.891, 9.345], [-4.187, 5.84, 9.393], [-10.401, 1.338, 9.335], [-2.091, 1.338, 9.44], [-6.243, 1.362, 9.488], [-12.399, 4.308, 11.17], [-6.14, 3.176, 11.142], [-8.361, 4.249, 11.229], [-10.43, 2.854, 11.23], [-1.987, 2.92, 11.328], [-3.958, 4.402, 11.48], [-8.989, 5.418, 13.268], [-10.396, 1.545, 13.269], [-3.942, 0.201, 13.334], [-12.141, 5.305, 13.413], [-1.458, 1.563, 13.371], [-4.902, 2.753, 13.453], [-0.407, 3.332, 15.227], [-1.697, 5.654, 15.328], [-6.661, 3.231, 15.332], [-10.37, 4.451, 15.38], [-4.135, 4.444, 15.451], [-9.081, 2.117, 15.405], [-7.819, 5.583, 15.453], [-5.403, 0.848, 15.468], [-2.902, 2.154, 15.486], [-11.574, 1.047, 15.549], [-9.697, 0.326, 17.191], [-8.48, 3.845, 17.246], [-7.244, 1.48, 17.182], [-12.212, 5.099, 17.187], [-10.961, 2.804, 17.236], [-3.474, 0.372, 17.241], [-2.17, 3.938, 17.151], [-0.978, 1.533, 17.196], [-5.997, 4.953, 17.212], [-4.775, 2.642, 17.225], [-9.108, 2.091, 18.92], [-7.842, 5.622, 18.916], [-6.613, 3.228, 18.928], [-11.577, 0.969, 18.919], [-10.333, 4.512, 18.952], [-2.835, 2.149, 18.899], [-1.6, 5.678, 18.91], [-0.357, 3.323, 18.903], [-5.365, 0.866, 18.909], [-4.086, 4.448, 18.87], [-9.098, 2.085, 21.434], [-7.846, 5.663, 21.428], [-6.616, 3.304, 21.424], [-11.569, 0.901, 21.439], [-10.341, 4.448, 21.451], [-2.854, 2.092, 21.402], [-1.595, 5.633, 21.398], [-0.363, 3.262, 21.408], [-5.353, 0.933, 21.397], [-4.116, 4.442, 21.379], [-9.719, 0.293, 23.191], [-8.48, 3.892, 23.121], [-7.189, 1.523, 23.143], [-12.22, 5.023, 23.139], [-10.97, 2.685, 23.154], [-3.489, 0.291, 23.035], [-2.246, 3.876, 23.095], [-0.98, 1.492, 23.123], [-5.947, 5.119, 23.118], [-4.753, 2.69, 23.091]]}, "structure_relaxed_in_r2scan": {"lattice_angstrom": [[0.0, 5.901, 0.0], [-12.467, 0.0, 0.0], [3.05, -1.536, 40.649]], "species": ["Ga", "Ga", "Ga", "Ga", "Ga", "Ga", "Ga", "Ga", "Ga", "Ga", "Ga", "Ga", "Ga", "Ga", "Ga", "Ga", "Ga", "As", "Ga", "As", "Ga", "As", "Ga", "As", "As", "In", "In", "As", "In", "Al", "Al", "Al", "As", "As", "As", "As", "As", "As", "In", "In", "In", "Al", "As", "Al", "As", "Al", "As", "As", "As", "As", "In", "In", "In", "Al", "As", "Al", "As", "Al", "As", "As", "As", "As", "In", "In", "In", "Al", "As", "Al", "As", "Al", "As", "As", "As", "As", "In", "In", "In", "Al", "Al", "Al", "As", "As", "As", "As", "Ga", "As", "Ga", "Ga", "Ga", "Ga", "Ga", "Ga", "Ga", "Ga", "Ga", "Ga", "Ga", "Ga", "Ga", "Ga", "Ga", "Ga", "Ga", "Ga", "Ga", "Cu", "Cu", "Cu", "Cu", "Cu", "Cu", "Cu", "Cu", "Cu", "Cu", "Ga", "Ga", "Ga", "Ga", "Ga", "Ga", "Ga", "Ga", "Ga", "Ga", "Ga", "Ga", "Ga", "Ga", "Ga", "Ga", "Ga", "Ga", "Ga", "Ga", "Cu", "Cu", "Cu", "Cu", "Cu", "Cu", "Cu", "Cu", "Cu", "Cu"], "cartesian_positions_angstrom": [[-9.621, 4.926, -15.845], [-5.979, 3.568, -15.907], [-12.119, 3.623, -15.823], [-3.416, 4.833, -15.802], [-2.181, 2.369, -15.799], [-4.692, 1.239, -15.781], [-10.905, 1.241, -15.694], [-7.149, 6.063, -15.762], [-0.908, 5.959, -15.55], [-8.423, 2.478, -15.547], [-9.048, 4.296, -13.505], [-6.445, 4.907, -13.596], [-10.789, 2.561, -13.507], [-5.129, 2.488, -13.572], [-0.43, 4.405, -13.452], [-3.8, 4.737, -13.353], [-2.355, 2.678, -13.334], [-6.213, 1.366, -11.611], [-8.354, 5.773, -11.526], [-10.472, 1.25, -11.481], [-0.019, 5.729, -11.399], [-2.015, 1.337, -11.356], [-4.112, 5.941, -11.251], [-8.314, 4.547, -9.37], [-12.45, 4.523, -9.266], [-10.389, 2.914, -9.416], [-6.256, 2.93, -9.447], [-4.17, 4.511, -9.277], [-2.057, 2.966, -9.31], [-8.308, 5.897, -7.278], [-12.451, 5.918, -7.246], [-4.175, 5.906, -7.25], [-6.246, 1.364, -7.314], [-10.372, 1.358, -7.288], [-2.084, 1.331, -7.262], [-8.311, 4.554, -5.194], [-4.156, 4.554, -5.194], [0.0, 4.554, -5.194], [-10.389, 2.951, -5.194], [-6.233, 2.951, -5.194], [-2.078, 2.951, -5.194], [-8.311, 0.0, -3.117], [-10.389, 1.348, -3.117], [-4.156, 0.0, -3.117], [-6.233, 1.348, -3.117], [0.0, 0.0, -3.117], [-2.078, 1.348, -3.117], [-8.311, 4.554, -1.039], [-4.156, 4.554, -1.039], [0.0, 4.554, -1.039], [-10.389, 2.951, -1.039], [-6.233, 2.951, -1.039], [-2.078, 2.951, -1.039], [-8.311, 0.0, 1.039], [-10.389, 1.348, 1.039], [-4.156, 0.0, 1.039], [-6.233, 1.348, 1.039], [0.0, 0.0, 1.039], [-2.078, 1.348, 1.039], [-8.311, 4.554, 3.117], [-4.156, 4.554, 3.117], [0.0, 4.554, 3.117], [-10.389, 2.951, 3.117], [-6.233, 2.951, 3.117], [-2.078, 2.951, 3.117], [-8.311, 0.0, 5.194], [-10.389, 1.348, 5.194], [-4.156, 0.0, 5.194], [-6.233, 1.348, 5.194], [0.0, 0.0, 5.194], [-2.078, 1.348, 5.194], [-0.008, 4.532, 7.234], [-8.288, 4.553, 7.261], [-4.163, 4.552, 7.27], [-10.374, 2.961, 7.267], [-2.093, 2.932, 7.3], [-6.225, 2.916, 7.313], [-0.012, 5.912, 9.275], [-8.33, 5.878, 9.35], [-4.164, 5.874, 9.367], [-10.394, 1.341, 9.334], [-2.083, 1.366, 9.419], [-6.236, 1.354, 9.485], [-12.404, 4.327, 11.156], [-6.113, 3.208, 11.101], [-8.347, 4.241, 11.23], [-10.439, 2.866, 11.232], [-1.984, 2.917, 11.354], [-3.952, 4.433, 11.472], [-8.974, 5.442, 13.255], [-10.408, 1.577, 13.29], [-3.905, 0.226, 13.35], [-12.174, 5.295, 13.414], [-1.356, 1.562, 13.374], [-4.908, 2.768, 13.484], [-0.401, 3.333, 15.202], [-1.723, 5.631, 15.316], [-6.679, 3.238, 15.348], [-10.356, 4.422, 15.382], [-4.169, 4.459, 15.412], [-9.079, 2.109, 15.416], [-7.817, 5.582, 15.459], [-5.447, 0.852, 15.47], [-2.915, 2.15, 15.463], [-11.551, 1.028, 15.565], [-9.678, 0.326, 17.179], [-8.477, 3.839, 17.247], [-7.234, 1.472, 17.206], [-12.229, 5.093, 17.184], [-10.991, 2.796, 17.244], [-3.471, 0.353, 17.234], [-2.183, 3.927, 17.148], [-1.011, 1.52, 17.158], [-6.004, 4.949, 17.225], [-4.785, 2.646, 17.229], [-9.129, 2.084, 18.926], [-7.855, 5.624, 18.928], [-6.628, 3.231, 18.936], [-11.571, 0.951, 18.907], [-10.339, 4.511, 18.922], [-2.851, 2.132, 18.89], [-1.595, 5.681, 18.905], [-0.379, 3.309, 18.89], [-5.366, 0.867, 18.902], [-4.075, 4.44, 18.874], [-9.084, 2.084, 21.448], [-7.832, 5.673, 21.444], [-6.636, 3.292, 21.438], [-11.546, 0.924, 21.452], [-10.344, 4.431, 21.425], [-2.859, 2.101, 21.404], [-1.584, 5.639, 21.393], [-0.372, 3.244, 21.407], [-5.322, 0.928, 21.394], [-4.106, 4.428, 21.392], [-9.711, 0.278, 23.192], [-8.495, 3.896, 23.112], [-7.162, 1.521, 23.174], [-12.209, 5.018, 23.099], [-10.969, 2.687, 23.172], [-3.474, 0.285, 23.025], [-2.229, 3.876, 23.087], [-0.98, 1.496, 23.124], [-5.948, 5.111, 23.106], [-4.763, 2.684, 23.104]]}}], "notes_on_the_results": {"notes": ["in cells 2, 3 and 4 the two interfaces together are rich in the semiconductor's anions, as the search could choose among a face's endings and add atoms; a real contact with fewer to draw on could have another barrier", "the search could add or remove atoms at the chemical potentials given, as if from a reservoir, and the interface energy includes what that gained; had the two crystals been their only source, with pure elements left over or the alloy's proportions shifted, the same cells would give 0.88 J/m², or less if those elements reacted in turn"]}, "run_times": ["structure search with the learned potential PET-MAD, 4 runs (92 to 184 atoms): 518 to 874 s each on 16 vCPUs (AMD EPYC).", "r²SCAN relaxation in our DFT code, 3 runs (92 to 145 atoms): 69 to 188 s each on 16 vCPUs (AMD EPYC, Intel Xeon).", "r²SCAN single point in our DFT code (94 atoms): 310 s on 16 vCPUs (AMD EPYC).", "r²SCAN single point in our DFT code, 2 runs (92 to 145 atoms): 249 to 270 s each on 16 vCPUs (Intel Xeon).", "r²SCAN relaxation in our DFT code (184 atoms): 160 s on 60 vCPUs (AMD EPYC).", "r²SCAN single point in our DFT code (184 atoms): 111 s on 60 vCPUs (AMD EPYC)."]}